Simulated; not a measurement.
{"formula": "Ca2InCl5", "space_group": "Cmcm", "property": "effective masses", "method": {"name": "r²SCAN+rVV10 without spin–orbit coupling or phonons, as the bare bands' conductivity masses, averaged over each edge's carriers at 300 K", "program": "The DFT code and BoltzTraP2 26.3.1", "known_error": "In our tests against HSE06 with spin–orbit coupling, r²SCAN's mean masses were 8% off for the electrons of 12 semiconductors and 13% off for the holes of nine, which were mostly too light."}, "notes": ["A carrier's mass is the harmonic mean over directions.", "The distance to the next band is the least at one k-point, among the states within 0.1 eV of the edge.", "Spin–orbit coupling on its heavy atoms can change the masses markedly.", "Values are capped at 50 mₑ. A heavier mass is only rough, and the interpolation's noise can make it far too light.", "Coordinates of k are in the reciprocal axes of the conventional cell.", "The remaining notes are on the crystal's structure and ground state.", "The gap of a halide in r²SCAN+rVV10 is typically 25 to 35% too narrow, by our tests."], "structure": {"cell": {"a": 5.421, "b": 12.534, "c": 13.43}, "sites": [["Ca", "8f", 0, 0.1468, 0.0609], ["In", "4c", 0, 0.4593, 0.25], ["Cl", "4c", 0, 0.2271, 0.25], ["Cl", "8f", 0, 0.0566, 0.623], ["Cl", "8f", 0, 0.3412, 0.5354]], "relaxed_in": "r²SCAN+rVV10", "starting_structure": "a calculated one from the Alexandria database"}, "values": {"electron_mass_mₑ": 1.4, "electron_masses_by_direction_mₑ": {"along a": 0.73, "along c": 1.7, "along b": 5.5}, "electron_density_of_states_mass_mₑ": 1.9, "effective_density_of_conduction_states_at_300_K_per_cm3": 6.8e+19, "conduction_bottom_at": "Γ", "distance_to_the_next_conduction_band_eV": 0.0, "hole_mass_mₑ": 2.1, "hole_masses_by_direction_mₑ": {"along a": 0.75, "along c": 22, "along b": "over 50"}, "hole_density_of_states_mass_mₑ": 6.9, "effective_density_of_valence_states_at_300_K_per_cm3": 4.5e+20, "valence_top_at": "near k = (0.51, 0, 0)", "distance_to_the_next_valence_band_eV": 0.0}, "ground_state": {"method": "r²SCAN+rVV10", "program": "dft", "energy_above_hull_meV_per_atom": 34, "magnetic_order": "none"}, "notes_on_the_results": {"notes": ["Holes, whose edge lies at a point near k = (0.51, 0, 0): 0.75 mₑ along a, 21.6 along c and 98 along b, with a harmonic mean of 2.15. Their density-of-states mass, with all bands and valleys, is 6.88 mₑ. At the edge's own wavevector, the next band lies 0.04 eV lower. Among the states within 0.1 eV of the edge, that vertical distance falls to zero."]}, "run_times": {"this_property": ["r²SCAN+rVV10 single point with band energies, 6 runs (16 atoms, 24 k-points): from 5 s (bands at 34 k-points) to 52 s (bands at 320 k-points) on 16 vCPUs, summing to 3.0 min.", "BoltzTraP2, band interpolation and Boltzmann transport (16 atoms, 6 bands, 642 irreducible k-points): 19 s on 4 vCPUs (AMD EPYC).", "Together these used 50 vCPU-minutes."]}}